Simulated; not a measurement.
{"formula": "Hg2WO4", "space_group": "C2/c", "property": "effective masses", "method": {"name": "r²SCAN without spin–orbit coupling or phonons, as the bare bands' conductivity masses, averaged over each edge's carriers at 300 K", "program": "The DFT code and BoltzTraP2 26.3.1", "known_error": "In our tests against HSE06 with spin–orbit coupling, r²SCAN's mean masses were 8% off for the electrons of 12 semiconductors and 13% off for the holes of nine, which were mostly too light."}, "notes": ["A carrier's mass is the harmonic mean over directions.", "The distance to the next band is the least at one k-point, among the states within 0.1 eV of the edge.", "Coordinates of k are in the reciprocal axes of the conventional cell.", "The remaining notes are on the crystal's structure and ground state.", "The gap in r²SCAN is typically 20 to 30% too narrow, by our tests."], "structure": {"cell": {"a": 8.793, "b": 11.67, "c": 4.934, "beta": 114.98}, "sites": [["Hg", "8f", 0.1416, 0.1109, 0.4785], ["W", "4e", 0, 0.5981, 0.25], ["O", "8f", 0.1328, 0.4514, 0.1496], ["O", "8f", 0.1426, 0.3075, 0.7018]], "relaxed_in": "r²SCAN", "starting_structure": "a calculated one from the Materials Project"}, "values": {"electron_mass_mₑ": 0.61, "electron_masses_by_direction_mₑ": {"at 25° from the normal to the ab plane": 0.25, "along b": 1.4, "at 3° from [10−1]": 3.6}, "electron_mass_within_layers_mₑ": 0.47, "electron_density_of_states_mass_mₑ": 2.0, "effective_density_of_conduction_states_at_300_K_per_cm3": 7.2e+19, "conduction_bottom_at": "near k = (0.88, 0, −0.51)", "distance_to_the_next_conduction_band_eV": 0.05, "hole_mass_mₑ": 0.72, "hole_masses_by_direction_mₑ": {"at 3° from [10−1]": 0.44, "at 26° from the normal to the ab plane": 0.97, "along b": 1.2}, "hole_mass_within_layers_mₑ": 0.61, "hole_density_of_states_mass_mₑ": 1.2, "effective_density_of_valence_states_at_300_K_per_cm3": 3.2e+19, "valence_top_at": "near k = (0.39, 0, −0.29)", "distance_to_the_next_valence_band_eV": 0.66}, "ground_state": {"method": "r²SCAN", "program": "dft", "energy_above_hull_meV_per_atom": 0, "magnetic_order": "none"}, "notes_on_the_results": {"notes": ["The remaining notes are on the crystal's structure and ground state.", "An estimate puts this formula's other structure higher. It rests on a stored DFT result in the DFT code's r²SCAN+rVV10, shifted by a fit to the scale of the DFT code's r²SCAN. Only the shift depends on a structure that a learned potential relaxed."]}, "run_times": {"this_property": ["r²SCAN single point with band energies, 5 runs (14 atoms, 45 k-points): from 9 s (bands at 258 k-points) to 21 s (bands at 73 k-points) on 16 vCPUs, summing to 71 s.", "r²SCAN single point with band energies, 2 runs (14 atoms, 45 k-points): 11 s (bands at 2 k-points) and 13 s (bands at 18 k-points) on 4 vCPUs (AMD EPYC).", "BoltzTraP2, band interpolation and Boltzmann transport (14 atoms, 3 bands, 593 irreducible k-points): 25 s on 4 vCPUs (AMD EPYC).", "Together these used 22 vCPU-minutes."]}}